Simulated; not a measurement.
{"formula": "Hf2RuPdSb2", "space_group": "I-42d", "property": "phonon spectrum", "method": {"name": "harmonic phonons by finite displacements in r²SCAN", "program": "The DFT code for the forces and phonopy 4.13 for the interpolation, with our own scripts for the force constants and sums", "known_error": "In our tests of r²SCAN on insulators without moments, the highest optical frequency at Γ, without any longitudinal shift, was typically 1.3% from the measured one (91 crystals) and the entropy at 298 K 1.2% (62), with nine in ten within about 6 and 4%, but one soft polar mode was 30% too low."}, "notes": ["The force constants are from frozen waves at 4 distinct wavevectors, on a superlattice that is at least 12 Å across.", "The LO–TO splitting is from Born charges and ε∞ found by perturbation theory with r²SCAN.", "The optical frequencies at Γ are without the shift of the longitudinal modes.", "The sums over the modes are given whether or not the crystal survives to each temperature, and leave out anharmonicity and thermal expansion.", "An instability between the calculated wavevectors could be missed, as could a weak one to a uniform strain.", "The Debye temperature is that of a Debye spectrum with the same mean frequency, and can lie far from the usual one, which rests on the sound waves.", "The dispersion's lines are in the reciprocal axes of the conventional cell, and run from Γ up to the wave that doubles the primitive cell. A point with * is interpolated, which is least sure for the lowest branches, and can make a real mode imaginary. At ζ = 0 the longitudinal modes have their shift for that direction.", "Wavevectors q are in the reciprocal axes of the conventional cell.", "The values leave out spin–orbit coupling."], "caution": "The crystal's structure or ground state is in some doubt; see the notes after the results.", "structure": {"cell": {"a": 6.305, "c": 12.571}, "sites": [["Hf", "8d", 0.244, 0.25, 0.125], ["Ru", "4a", 0, 0, 0], ["Pd", "4b", 0, 0, 0.5], ["Sb", "8d", 0.7554, 0.25, 0.125]], "relaxed_in": "r²SCAN", "starting_structure": "a calculated one from the Open Quantum Materials Database"}, "values": {"has_imaginary_modes": false, "highest_frequency_cm-1": 245, "optical_frequencies_at_gamma_cm-1": [97, 103, 106, 107, 107, 107, 108, 124, 124, 128, 128, 131, 131, 138, 138, 156, 156, 157, 172, 172, 185, 188, 189, 189, 191, 192, 194, 200, 200, 206, 217, 217, 217], "highest_longitudinal_frequency_at_gamma_cm-1": 245, "frequencies_at_zone_boundary_cm-1": {"q = (0, 0, 1)": [64, 64, 65, 65, 102, 102, 106, 106, 106, 106, 110, 110, 130, 130, 130, 130, 143, 143, 151, 151, 154, 154, 183, 183, 190, 190, 192, 192, 194, 194, 203, 203, 222, 222, 234, 234], "q = (1/2, 0, 1/2)": [68, 71, 72, 73, 100, 100, 102, 106, 114, 115, 118, 119, 124, 134, 138, 141, 147, 148, 152, 153, 154, 158, 165, 167, 183, 186, 189, 192, 194, 197, 203, 203, 213, 215, 218, 244], "q = (1/2, 1/2, 0)": [81, 81, 87, 87, 87, 87, 91, 91, 128, 128, 133, 133, 137, 137, 139, 139, 143, 143, 151, 151, 158, 158, 162, 162, 183, 183, 187, 187, 192, 192, 203, 203, 214, 214, 222, 222]}, "dispersion_cm-1": {"(ζ, 0, 0)": {"ζ = 0": [0, 0, 0, 97, 103, 106, 107, 107, 107, 108, 124, 124, 128, 128, 131, 131, 138, 138, 156, 157, 158, 172, 172, 185, 188, 189, 190, 191, 192, 195, 200, 206, 206, 217, 217, 245], "ζ = 1/2*": [63, 65, 84, 86, 88, 88, 102, 106, 108, 120, 127, 129, 130, 132, 135, 137, 145, 147, 151, 151, 155, 157, 161, 173, 185, 186, 188, 190, 194, 195, 205, 205, 208, 217, 221, 242], "ζ = 1": [64, 64, 65, 65, 102, 102, 106, 106, 106, 106, 110, 110, 130, 130, 130, 130, 143, 143, 151, 151, 154, 154, 183, 183, 190, 190, 192, 192, 194, 194, 203, 203, 222, 222, 234, 234]}, "(ζ, ζ, 0)": {"ζ = 0": [0, 0, 0, 97, 103, 106, 107, 107, 107, 108, 124, 124, 128, 128, 131, 131, 138, 138, 156, 157, 158, 172, 172, 185, 188, 189, 190, 191, 192, 195, 200, 206, 206, 217, 217, 245], "ζ = 1/4*": [42, 47, 83, 97, 99, 99, 100, 102, 111, 114, 118, 121, 124, 131, 133, 144, 149, 150, 151, 151, 160, 162, 164, 175, 184, 186, 188, 190, 191, 195, 204, 205, 209, 217, 217, 238], "ζ = 1/2": [81, 81, 87, 87, 87, 87, 91, 91, 128, 128, 133, 133, 137, 137, 139, 139, 143, 143, 151, 151, 158, 158, 162, 162, 183, 183, 187, 187, 192, 192, 203, 203, 214, 214, 222, 222]}, "(0, 0, ζ)": {"ζ = 0": [0, 0, 0, 97, 103, 106, 107, 107, 107, 108, 124, 124, 128, 128, 131, 131, 138, 138, 156, 156, 159, 172, 172, 185, 188, 189, 189, 191, 192, 198, 200, 200, 217, 217, 217, 238], "ζ = 1/2*": [34, 34, 60, 91, 91, 100, 103, 107, 107, 113, 115, 115, 128, 129, 131, 131, 143, 143, 154, 156, 156, 165, 180, 180, 187, 189, 190, 190, 196, 197, 201, 201, 220, 220, 225, 237], "ζ = 1": [64, 64, 65, 65, 102, 102, 106, 106, 106, 106, 110, 110, 130, 130, 130, 130, 143, 143, 151, 151, 154, 154, 183, 183, 190, 190, 192, 192, 194, 194, 203, 203, 222, 222, 234, 234]}}, "density_of_states": {"bin_width_cm-1": 20, "percent_of_modes": [0, 1, 2, 4, 10, 12, 13, 19, 6, 17, 12, 4, 1]}, "mean_frequency_cm-1": 149, "mean_frequency_by_element_cm-1": {"Hf": 125, "Ru": 187, "Pd": 154, "Sb": 151}, "debye_temperature_of_the_mean_frequency_K": 286, "widest_gap_cm-1": 0, "zero_point_energy_meV_per_atom": 27.7, "vibrational_free_energy_meV_per_atom": {"50 K": 27, "100 K": 23, "200 K": 3, "298 K": -28, "600 K": -168, "1000 K": -413}, "vibrational_entropy_J_per_K_mol_atoms": {"50 K": 3.3, "100 K": 11.9, "200 K": 26.0, "298 K": 35.2, "600 K": 52.3, "1000 K": 64.9}, "isochoric_heat_capacity_J_per_K_mol_atoms": {"50 K": 7.7, "100 K": 17.1, "200 K": 22.5, "298 K": 23.8, "600 K": 24.7, "1000 K": 24.8}, "isochoric_specific_heat_at_298_K_J_per_g_K": 0.177, "mean_on_site_force_constant_N_per_m": {"Hf": 181, "Ru": 223, "Pd": 160, "Sb": 176}, "rms_displacement_along_one_axis_at_298_K_Å": {"Hf": 0.064, "Ru": 0.062, "Pd": 0.068, "Sb": 0.065}, "rms_displacement_along_one_axis_at_0_K_Å": {"Hf": 0.029, "Ru": 0.032, "Pd": 0.034, "Sb": 0.032}, "rms_displacement_by_axis_at_298_K_Å": {"Hf": {"c": 0.063, "perpendicular to c": 0.064}, "Ru": {"c": 0.061, "perpendicular to c": 0.062}, "Pd": {"c": 0.069, "perpendicular to c": 0.068}, "Sb": {"c": 0.065, "perpendicular to c": 0.065}}}, "ground_state": {"method": "r²SCAN", "program": "dft", "energy_above_hull_meV_per_atom": 0, "magnetic_order": "none"}, "notes_on_the_results": {"notes": ["The zone's boundary is listed only where a wave doubles the cell. The softest mode there has 46% of its kinetic energy on Hf, 30% on Sb, 12% on Pd and 12% on Ru, and moves the atoms mostly perpendicular to c.", "The spectrum has no gap wider than 6 cm⁻¹.", "The remaining notes are on the crystal's structure and ground state.", "Without spin–orbit coupling, a narrow gap in r²SCAN of a compound of Sb, Te, Hg or Tl can be too wide as well as too narrow."]}, "run_times": {"this_property": ["r²SCAN single point (12 atoms, 256 k-points): 77 s on 4 vCPUs (Intel Xeon).", "r²SCAN single point, 47 runs: from 28 s (12 atoms, 256 k-points) to 4.5 min (24 atoms, 128 k-points) on 16 vCPUs, summing to 99 min.", "r²SCAN DFPT permittivity and Born charges with their ground state (12 atoms, 5×5×5 k-mesh, further k-points of its own for the field's response): 48 s on 16 vCPUs (AMD EPYC).", "phonopy, phonon spectrum and thermal properties from given force constants (12 atoms): 2 s on 4 vCPUs (AMD EPYC).", "phonopy, phonon density of states from given force constants (12 atoms): 2 s on 4 vCPUs (AMD EPYC).", "phonopy, phonon dispersion from given force constants (12 atoms): 1 s on 4 vCPUs (AMD EPYC).", "Together these used 27 vCPU-hours."]}}